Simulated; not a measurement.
{"formula": "SrCu2O2", "space_group": "I4_1/amd", "property": "surface energy and band edges", "of": {"face": "(1 0 0)", "termination": "half a plane of Cu, with SrCuO2 at 1.36 Å beneath it as cut"}, "method": {"name": "r²SCAN on a slab, with HSE06 for the band edges that are marked so", "program": "dft", "known_error": "In our tests on ten faces, ionisation energies were on average 0.4 eV off in HSE06 and 0.8 in r²SCAN, and up to 1.1 and 1.7 too low (MgO), and seven faces' affinities 0.3 and 0.4 eV off on average, and up to 0.9 and 1.2; the surface energy is untested."}, "notes": ["The band edges are the crystal's own, and leave out the face's states in the gap.", "The cut leaves half of one plane on each side, and a face that ends in a whole plane can have very different values.", "The cut breaks 7.5 Sr–O (2.73 Å), 3.7 Cu–Cu (2.73 Å) and 3.7 Cu–O (1.83 Å) bonds per nm², for the two new faces together.", "The Cu–Cu pairs were taken for bonds by their distances alone. Here those atoms are at most weakly bonded to each other, so those pairs are better read as contacts.", "The slab is bare and stoichiometric. A learned potential (PET-OMat) chose its cut and starting positions, from which r²SCAN relaxed it, with its middle held. A reconstruction may have been missed.", "The remaining notes are on the crystal's structure and ground state.", "r²SCAN binds monovalent Cu in oxides too weakly against divalent Cu and the metal, by about 0.1 eV for each Cu atom in our test against measurement. So it makes Cu₂O unstable against CuO and Cu, though the real one is stable.", "r²SCAN puts Cu's and Ag's filled d levels too high, so such a compound's gap is typically 0.8 to 1.5 eV too narrow, and can close."], "caution": "Some of these results are doubtful; see the notes after them.", "values": {"surface_energy_J_per_m2": 0.75, "ionisation_energy_eV": 3.75, "electron_affinity_eV": 1.63, "ionisation_energy_hse06_eV": 4.41, "electron_affinity_hse06_eV": 1.22, "gap_at_face_eV": 1.31, "empty_surface_states_below_conduction_bottom_eV": 0.81, "tensile_surface_stress_averaged_over_directions_N_per_m": 1.3, "outer_atoms_move_out_from_slab_middle_A": {"Cu": -0.8}}, "structure": {"origin_choice": 2, "cell": {"a": 5.458, "c": 9.796}, "sites": [["Sr", "4a", 0, 0.75, 0.125], ["Cu", "8d", 0, 0, 0.5], ["O", "8e", 0, 0.25, 0.1251]], "relaxed_in": "r²SCAN", "starting_structure": "a calculated one from the Materials Project", "slab": {"atoms": 60, "thickness_A": 16.4, "surface_cell": {"a": 5.46, "b": 9.8, "gamma": 90.0}}}, "ground_state": {"method": "r²SCAN", "program": "dft", "energy_above_hull_meV_per_atom": 29, "magnetic_order": "none"}, "notes_on_the_results": {"notes": ["Relaxing moves Cu atoms by up to 1.0 Å, so the values are of a face that has rearranged, and may no longer end as it was cut."]}, "run_times": {"this_property": ["The learned potential PET-OMat, first guess at the structure, which DFT may not use (10 atoms): 8 s on 4 vCPUs (Intel Xeon).", "The learned potential PET-OMat, screening and relaxations of candidate slabs, 3 runs (at most 128 atoms): from 81 s (1 face) to 8.5 min (12 faces) on 16 vCPUs (Intel Xeon), summing to 12 min.", "r²SCAN relaxation in a fixed cell, 6 runs (cell with vacuum): from 68 s (40 atoms, 6 k-points, 5 steps) to 21 min (100 atoms, 9 k-points, 4 steps) on 16 vCPUs (AMD EPYC), summing to 43 min.", "r²SCAN single point, 7 runs: from 5 s (10 atoms, 108 k-points) to 2.7 min (60 atoms, 4 k-points, cell with vacuum) on 4 vCPUs (AMD EPYC), summing to 6.5 min.", "r²SCAN single point, 9 runs: from 13 s (10 atoms, 1,400 k-points) to 4.3 min (50 atoms, 100 k-points, cell with vacuum) on 16 vCPUs (AMD EPYC), summing to 17 min.", "r²SCAN single point with band energies, 3 runs (cell with vacuum): from 4.8 min (60 atoms, 12 k-points, bands at 18 k-points) to 14 min (100 atoms, 9 k-points, bands at 16 k-points) on 16 vCPUs (AMD EPYC), summing to 28 min.", "r²SCAN single point with band energies (10 atoms, 75 k-points, bands at 1 k-point): 2 s on 4 vCPUs (AMD EPYC).", "HSE06 single point, 3 runs: from 16 s (10 atoms, 75 k-points) to 68 min (60 atoms, 4 k-points, cell with vacuum) on 16 vCPUs, summing to 79 min.", "HSE06 single point, unfinished (60 atoms, 4 k-points, cell with vacuum): 5.0 h on 16 vCPUs (AMD EPYC).", "Together these used 128 vCPU-hours.", "These runs were for 4 cuts of its faces together."]}}